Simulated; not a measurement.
{"material": "amorphous SiO₂/largely crystalline HfO₂ with an oxide layer of Ca", "family": "dipole layers between amorphous silica and largely crystalline hafnia", "design": {"dopant": "Ca", "codopant": null, "share": 50}, "added_cations_1e14_per_cm2": {"Ca": 7.26}, "method": "Learned potentials made this structure. NEP89 quenched the two films, and PET-MAD relaxed them, and then, with every mass set to 25 u, melted the middle of the stack at 5000 K, held it at 3200 K for 4.5 ps, cooled it to 1400 K in 9 ps and then to 100 K, and relaxed it. r²SCAN at 500 eV (PAW, Γ point, dipole correction) then relaxed it for up to 12 steps, towards 0.12 eV/Å. Atoms tagged 0 stayed where the potentials put them, and those tagged 2 moved as one body. The undoped stacks' and crystalline oxides' values were calculated beforehand in the DFT code, with the same PAW files. A threshold shift is the vacuum step of a blank, which is the same stack with a layer of HfO₂, less this stack's.", "check_against_measurements": "This method missed its check: for six elements, differences between mean shifts were 0.32 V off, where 0.25 was allowed and predicting no change gives 0.44. That supports a large change's direction, and not its size. The other quantities are unchecked. No measured shift was compared for Ca.", "limits": "There is no silicon channel, gate metal or fixed charge, and the layer was put at the interface by hand. The potentials have no explicit long-range electrostatics. PET-MAD's energies favour large dipoles more than r²SCAN's do, so it probably exaggerates differences between layers. The slab's free faces can set its gap. The melt's height is fixed by an assumed volume for each oxide, which the added thickness mostly repeats.", "note": "This is one small glass. Its step scatters from glass to glass by 0.6 to 1.2 V, depending on the layer, so only the mean of many is a prediction. A state's shares are as the DFT code divides it among the atoms, and another division would give other shares.", "zero_of_the_shifts": "The blank only adds HfO₂ to HfO₂, which should shift nothing, yet its vacuum step lies 0.26 ± 0.05 V from that of the stack with no layer, for an unknown cause. So the zero of these shifts is unsure by about that much, and those from the blank were mostly more negative than the measured ones.", "threshold_shift_of_all_cells_V": {"mean": -0.842, "standard_error": 0.079, "cells": 128, "mean_from_the_stack_with_no_layer": -0.578}, "r2SCAN": {"vacuum_step_hafnia_less_silica_eV": -0.221, "slab_gap_eV": 4.015, "highest_filled_state_shares": {"Si": 0.0, "O": 0.93, "Hf": 0.04, "Ca": 0.02}, "lowest_empty_state_shares": {"Si": 0.25, "O": 0.65, "Hf": 0.01, "Ca": 0.09}, "threshold_shift_V": -1.574, "largest_force_left_eV_per_angstrom": 0.105, "dopants": {"Ca": {"effective_coordination_number": 4.57, "oxygen_bond_angstrom": 2.329, "share_of_its_oxygens_on_Si": 0.54, "share_of_its_oxygens_on_Hf": 0.5}}, "Si_O_Si_bridges": 43, "oxygens_on_one_Si": 10, "O_O_bonds": 0}, "structure_from_the_learned_potentials": {"cell_angstrom": [10.5, 10.5, 28.0], "elements": "Si O O Si O O Si O O O O O O O O O O O Si Si O Si O O O O Si Si O O Si O O Si Si O Si O Si Si O O O O Si Si O O O O O O O Si Si O O O Si Si Si O O Si O O O Si O O O Si O O O O Hf O O O O Hf O O O O Hf O O O O O O Hf O Hf O O Hf O O O O Hf Hf Hf Hf Hf O Hf Hf Hf Hf O Hf Hf Hf O Hf O O O O Hf O Hf O O O O O O O O O O Hf O O Hf O Hf O O O Ca O O Ca Ca O Ca O Ca O Ca O Ca Ca O", "tags": "0010011010001101100100001001101110110010011110000110110111001001011101011112112111121122221212222122122211212111212211221112211122121222112221121111111111111111", "positions_angstrom": [[9.808, 4.388, 5.915], [6.827, 3.411, 7.709], [10.372, 6.953, 11.959], [0.954, 9.727, 6.362], [6.502, 7.398, 5.366], [4.468, 6.547, 10.046], [2.892, 4.391, 8.883], [2.878, 5.903, 8.271], [8.458, 8.048, 9.638], [0.759, 0.532, 5.377], [5.803, 4.938, 5.918], [9.678, 7.114, 7.37], [5.002, 4.931, 12.101], [5.908, 1.875, 9.807], [9.866, 4.404, 7.53], [3.193, 8.495, 9.048], [7.919, 4.148, 12.151], [4.779, 7.23, 7.204], [6.358, 0.833, 6.35], [8.545, 9.514, 10.414], [8.28, 4.0, 5.521], [10.03, 7.358, 5.807], [0.396, 3.266, 5.422], [7.738, 0.859, 7.249], [6.941, 6.618, 11.857], [0.888, 8.255, 5.681], [6.811, 3.658, 6.112], [9.844, 8.188, 12.858], [4.901, 9.919, 10.304], [4.859, 0.7, 7.067], [0.034, 4.228, 9.002], [2.399, 10.159, 11.251], [7.956, 3.05, 17.008], [3.263, 0.778, 7.501], [5.861, 3.328, 9.027], [3.037, 4.309, 10.532], [3.914, 7.117, 8.547], [10.159, 9.804, 7.384], [6.638, 5.127, 11.529], [6.037, 6.415, 6.562], [4.265, 3.652, 8.528], [9.621, 2.241, 12.743], [6.428, 4.463, 10.034], [1.51, 3.597, 8.649], [3.81, 5.602, 11.215], [0.844, 1.93, 6.227], [7.196, 6.24, 7.72], [6.655, 10.052, 5.369], [10.175, 5.834, 5.24], [5.271, 1.144, 12.279], [0.482, 5.591, 9.842], [2.39, 1.992, 6.79], [0.982, 0.201, 17.304], [5.869, 0.588, 10.9], [7.415, 8.677, 5.764], [9.513, 9.356, 11.717], [9.621, 3.416, 10.112], [3.113, 0.767, 9.104], [9.21, 0.554, 7.896], [8.287, 7.394, 8.139], [9.446, 3.496, 11.779], [6.299, 2.237, 5.506], [8.869, 8.301, 5.119], [3.313, 9.848, 9.989], [10.222, 1.77, 7.427], [0.292, 4.448, 12.202], [7.22, 10.195, 11.052], [4.581, 5.426, 15.412], [7.6, 8.695, 7.406], [9.107, 0.224, 9.471], [2.43, 9.941, 7.03], [0.814, 5.806, 11.434], [2.738, 2.813, 18.996], [8.147, 0.29, 17.208], [6.255, 5.549, 19.168], [6.291, 9.082, 22.869], [6.34, 4.271, 17.545], [2.659, 8.074, 18.75], [2.793, 9.085, 22.871], [9.792, 2.749, 18.83], [8.154, 8.263, 17.047], [9.778, 9.516, 17.64], [6.36, 2.832, 19.005], [4.538, 6.679, 20.867], [1.015, 5.522, 17.241], [2.86, 9.652, 15.366], [4.536, 2.681, 22.443], [9.789, 6.643, 22.828], [1.04, 9.404, 21.058], [2.789, 3.83, 22.881], [8.096, 5.598, 17.244], [6.287, 1.388, 22.814], [4.505, 0.508, 17.112], [2.79, 0.019, 21.338], [1.032, 1.434, 20.858], [6.292, 0.02, 21.341], [4.535, 1.429, 20.858], [0.608, 8.084, 16.891], [9.791, 0.023, 21.344], [9.791, 9.087, 22.876], [9.797, 5.505, 19.178], [4.54, 9.402, 21.052], [8.04, 1.432, 20.862], [4.541, 7.935, 22.448], [1.058, 1.645, 18.717], [8.015, 1.636, 18.704], [1.037, 2.681, 22.448], [2.754, 4.261, 17.55], [6.284, 3.83, 22.871], [0.972, 6.922, 18.697], [8.018, 6.955, 18.766], [9.812, 4.227, 17.422], [8.042, 7.936, 22.448], [6.341, 8.072, 18.874], [6.288, 5.27, 21.347], [2.788, 5.271, 21.354], [4.535, 7.066, 18.726], [2.347, 1.837, 13.472], [1.04, 7.938, 22.453], [9.788, 1.391, 22.819], [4.555, 3.223, 17.327], [9.765, 8.089, 19.091], [4.591, 5.756, 17.098], [9.79, 5.273, 21.354], [8.043, 6.682, 20.866], [2.882, 9.658, 17.351], [9.776, 0.282, 19.254], [6.275, 0.305, 19.097], [8.04, 4.156, 21.061], [8.044, 9.404, 21.056], [2.835, 5.558, 19.157], [2.79, 6.642, 22.824], [1.131, 3.016, 17.014], [2.786, 1.388, 22.809], [1.039, 4.157, 21.066], [6.293, 6.64, 22.819], [6.341, 9.546, 17.18], [4.562, 8.438, 17.232], [4.535, 4.153, 21.056], [8.038, 2.684, 22.448], [9.787, 3.832, 22.88], [4.568, 1.71, 18.753], [2.84, 0.315, 19.17], [1.036, 6.684, 20.87], [6.115, 9.668, 15.221], [2.405, 7.744, 14.592], [0.583, 8.749, 13.707], [3.123, 4.64, 15.38], [7.956, 3.421, 14.63], [9.424, 6.829, 15.68], [9.754, 4.456, 15.344], [0.816, 0.33, 12.784], [5.98, 4.546, 15.353], [1.245, 3.437, 14.567], [2.397, 6.215, 11.892], [6.413, 7.953, 13.675], [8.648, 7.787, 13.834], [4.35, 0.599, 14.662], [3.316, 2.041, 11.577], [4.547, 6.753, 14.518]]}, "structure_after_r2SCAN": {"cell_angstrom": [10.5, 10.5, 28.0], "elements": "Si O O Si O O Si O O O O O O O O O O O Si Si O Si O O O O Si Si O O Si O O Si Si O Si O Si Si O O O O Si Si O O O O O O O Si Si O O O Si Si Si O O Si O O O Si O O O Si O O O O Hf O O O O Hf O O O O Hf O O O O O O Hf O Hf O O Hf O O O O Hf Hf Hf Hf Hf O Hf Hf Hf Hf O Hf Hf Hf O Hf O O O O Hf O Hf O O O O O O O O O O Hf O O Hf O Hf O O O Ca O O Ca Ca O Ca O Ca O Ca O Ca Ca O", "tags": "0010011010001101100100001001101110110010011110000110110111001001011101011112112111121122221212222122122211212111212211221112211122121222112221121111111111111111", "positions_angstrom": [[9.808, 4.388, 5.915], [6.827, 3.411, 7.709], [10.382, 7.144, 11.52], [0.954, 9.727, 6.362], [6.502, 7.398, 5.366], [4.498, 6.569, 10.001], [2.904, 4.404, 8.89], [2.878, 5.903, 8.271], [8.511, 8.123, 9.599], [0.759, 0.532, 5.377], [5.803, 4.938, 5.918], [9.678, 7.114, 7.37], [5.054, 5.018, 12.051], [5.96, 1.813, 9.644], [9.866, 4.404, 7.53], [3.157, 8.477, 9.022], [7.96, 4.413, 12.001], [4.779, 7.23, 7.204], [6.358, 0.833, 6.35], [8.578, 9.579, 10.393], [8.28, 4.0, 5.521], [10.03, 7.358, 5.807], [0.396, 3.266, 5.422], [7.738, 0.859, 7.249], [6.856, 6.802, 11.456], [0.888, 8.255, 5.681], [6.811, 3.658, 6.112], [9.832, 8.202, 12.6], [4.953, 9.865, 10.181], [4.859, 0.7, 7.067], [0.085, 4.236, 8.96], [2.51, 10.085, 11.287], [8.001, 3.376, 16.563], [3.263, 0.778, 7.501], [5.853, 3.31, 8.994], [3.062, 4.36, 10.534], [3.914, 7.117, 8.547], [10.159, 9.804, 7.384], [6.631, 5.272, 11.379], [6.037, 6.415, 6.562], [4.265, 3.652, 8.528], [9.575, 2.556, 12.788], [6.392, 4.437, 9.988], [1.549, 3.555, 8.657], [3.836, 5.672, 11.198], [0.844, 1.93, 6.227], [7.196, 6.24, 7.72], [6.655, 10.052, 5.369], [10.175, 5.834, 5.24], [5.196, 1.229, 12.058], [0.58, 5.63, 9.668], [2.39, 1.992, 6.79], [0.966, 0.64, 16.673], [5.871, 0.582, 10.768], [7.415, 8.677, 5.764], [9.61, 9.521, 11.646], [9.657, 3.479, 10.071], [3.106, 0.739, 9.108], [9.21, 0.554, 7.896], [8.287, 7.394, 8.139], [9.459, 3.704, 11.707], [6.299, 2.237, 5.506], [8.869, 8.301, 5.119], [3.346, 9.799, 9.976], [10.222, 1.77, 7.427], [0.316, 4.656, 12.061], [7.213, 10.185, 11.05], [4.665, 5.666, 14.873], [7.6, 8.695, 7.406], [9.076, 0.31, 9.461], [2.43, 9.941, 7.03], [0.868, 5.958, 11.241], [2.775, 3.151, 18.466], [8.162, 0.62, 16.673], [6.275, 5.898, 18.634], [6.323, 9.422, 22.318], [6.365, 4.593, 17.051], [2.753, 8.421, 18.36], [2.825, 9.424, 22.32], [9.824, 3.079, 18.332], [8.258, 8.591, 16.517], [9.822, 9.874, 17.118], [6.363, 3.152, 18.484], [4.57, 7.019, 20.316], [1.072, 5.958, 16.645], [2.793, 9.862, 14.794], [4.568, 3.021, 21.892], [9.821, 6.983, 22.277], [1.072, 9.744, 20.507], [2.822, 4.17, 22.329], [8.114, 5.917, 16.745], [6.319, 1.728, 22.263], [4.502, 0.771, 16.59], [2.822, 0.359, 20.786], [1.064, 1.773, 20.307], [6.324, 0.359, 20.79], [4.568, 1.768, 20.306], [0.92, 8.579, 16.525], [9.823, 0.363, 20.793], [9.823, 9.426, 22.324], [9.866, 5.858, 18.633], [4.573, 9.742, 20.501], [8.072, 1.772, 20.31], [4.573, 8.275, 21.896], [1.088, 2.001, 18.173], [8.036, 1.965, 18.175], [1.069, 3.021, 21.897], [2.801, 4.59, 17.019], [6.316, 4.17, 22.32], [1.058, 7.277, 18.205], [8.066, 7.298, 18.221], [9.846, 4.569, 16.946], [8.074, 8.275, 21.897], [6.367, 8.406, 18.273], [6.32, 5.61, 20.796], [2.82, 5.61, 20.802], [4.572, 7.385, 18.185], [2.425, 1.99, 13.278], [1.072, 8.277, 21.902], [9.82, 1.731, 22.267], [4.574, 3.521, 16.784], [9.821, 8.417, 18.538], [4.638, 6.051, 16.549], [9.822, 5.613, 20.803], [8.075, 7.021, 20.315], [2.801, 9.912, 16.854], [9.815, 0.612, 18.7], [6.297, 0.632, 18.548], [8.072, 4.495, 20.51], [8.076, 9.744, 20.504], [2.871, 5.892, 18.599], [2.822, 6.982, 22.273], [1.157, 3.403, 16.529], [2.818, 1.728, 22.258], [1.071, 4.497, 20.515], [6.325, 6.98, 22.267], [6.346, 9.858, 16.669], [4.507, 8.715, 16.655], [4.567, 4.492, 20.504], [8.07, 3.024, 21.897], [9.819, 4.172, 22.329], [4.579, 2.015, 18.2], [2.815, 0.638, 18.596], [1.068, 7.024, 20.319], [6.164, 9.953, 14.73], [2.478, 7.676, 14.561], [0.516, 8.421, 13.67], [3.152, 4.983, 14.842], [8.017, 3.567, 14.289], [9.548, 7.09, 15.224], [9.781, 4.758, 14.913], [1.315, 0.073, 13.234], [6.033, 4.77, 14.868], [1.193, 3.639, 14.151], [2.417, 6.348, 11.764], [6.382, 8.278, 13.161], [8.538, 7.793, 13.416], [4.407, 0.869, 14.269], [3.177, 2.038, 11.315], [4.629, 7.008, 14.002]]}, "run_times": ["melt and quench of 2 cells with the learned potential PET-MAD, 64 runs (160 atoms): 2,224 to 5,007 s each on 4 vCPUs (AMD EPYC, Intel Xeon).", "r²SCAN relaxation, 128 runs (160 atoms): 94 to 841 s each on 16 vCPUs (AMD EPYC, Intel Xeon).", "HSE06 single point, 4 runs (160 atoms): 440 to 697 s each on 16 vCPUs (AMD EPYC, Intel Xeon)."]}